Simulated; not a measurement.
{"material": "amorphous Zr₅₈Hf₄₂ oxynitride with 30% N", "nominal_atomic_percent": {"Hf": 15.33, "N": 19.05, "O": 44.44, "Zr": 21.17}, "how_its_cells_were_made": "The learned potential PET-MAD-S 1.6 cooled 6 melts of about 101 atoms (starting temperature 4300 to 4500 K) at 94 to 300 K/ps, with its pressure corrected to DFT's, to 45% of their starting temperature, and then to 300 K in a few ps. VASP, in r²SCAN+rVV10 without spin, then relaxed each glass's atoms and volume at 0 K. Springs kept the hot anions from pairing. So fast a quench leaves more disorder than a real glass has, and the composition may really crystallise or unmix.", "cell": "Number 2 of 6. One cell's values scatter about the glass's.", "atoms_in_the_cell": {"Hf": 16, "N": 20, "O": 46, "Zr": 22}, "structure": {"method": "A learned potential's quench, last relaxed in r²SCAN+rVV10 by our DFT code.", "cubic_cell_side_angstrom": 10.959, "positions_angstrom": {"Hf": [[5.51, 9.99, 10.74], [2.46, 6.02, 3.45], [8.19, 0.67, 8.22], [4.6, 5.31, 9.81], [1.49, 3.13, 10.52], [9.38, 0.61, 3.36], [3.64, 2.64, 8.14], [1.36, 6.27, 8.94], [0.56, 1.03, 7.23], [10.1, 6.57, 1.29], [1.4, 4.26, 6.28], [7.49, 6.46, 4.52], [7.61, 9.01, 2.39], [0.42, 3.37, 2.75], [4.9, 10.23, 7.56], [7.49, 7.42, 10.48]], "N": [[6.22, 7.74, 3.47], [6.71, 0.17, 7.06], [2.27, 7.11, 7.26], [3.57, 3.41, 10.31], [5.1, 8.46, 6.29], [4.38, 0.83, 9.02], [1.08, 9.81, 0.34], [5.97, 5.69, 5.65], [5.43, 6.12, 8.12], [4.84, 2.2, 3.65], [5.75, 3.15, 1.17], [6.05, 9.01, 9.02], [1.79, 4.04, 1.42], [1.41, 10.72, 5.88], [0.5, 7.15, 10.78], [4.44, 10.95, 5.58], [6.25, 8.45, 0.87], [9.02, 8.32, 0.67], [6.09, 5.82, 0.18], [7.67, 1.35, 4.19]], "O": [[4.98, 0.78, 0.87], [0.7, 10.39, 8.6], [3.28, 7.51, 4.51], [10.4, 2.31, 9.92], [8.23, 0.01, 1.74], [10.89, 7.96, 5.76], [0.04, 7.91, 8.38], [8.19, 2.54, 2.05], [2.29, 1.37, 0.5], [3.45, 7.21, 1.97], [10.2, 2.37, 4.19], [7.05, 0.62, 10.2], [2.99, 10.31, 3.25], [0.04, 5.43, 7.37], [10.64, 1.48, 1.7], [3.59, 9.44, 10.86], [8.84, 9.68, 3.99], [0.4, 4.61, 9.7], [4.89, 2.98, 6.49], [9.69, 0.39, 7.02], [8.49, 7.79, 8.71], [7.93, 3.04, 10.46], [5.54, 3.61, 8.83], [2.25, 2.38, 6.26], [9.02, 7.3, 3.08], [2.01, 1.93, 3.12], [0.17, 10.31, 3.26], [2.6, 4.51, 7.95], [8.11, 7.68, 6.03], [9.77, 4.57, 2.23], [1.84, 1.77, 8.8], [8.1, 2.65, 7.87], [0.82, 7.26, 2.65], [6.95, 3.37, 5.42], [0.99, 4.69, 4.24], [8.95, 5.16, 5.13], [8.38, 5.29, 7.93], [6.96, 4.94, 3.06], [9.34, 10.77, 9.91], [8.7, 5.76, 0.05], [3.03, 9.61, 8.2], [10.85, 3.01, 7.07], [6.01, 10.3, 3.13], [3.04, 6.58, 10.13], [3.22, 4.98, 5.24], [4.12, 4.9, 2.79]], "Zr": [[10.42, 9.06, 10.13], [9.61, 6.91, 7.14], [2.78, 0.86, 4.82], [2.21, 7.98, 0.58], [8.48, 3.48, 4.06], [3.99, 6.64, 6.4], [1.4, 8.98, 7.1], [6.66, 4.35, 7.26], [1.53, 0.12, 1.96], [10.51, 8.51, 3.92], [3.67, 2.9, 1.67], [9.75, 3.81, 8.56], [9.04, 1.39, 0.23], [5.74, 2.17, 10.33], [5.05, 4.12, 4.55], [6.34, 1.36, 2.44], [5.38, 6.67, 1.96], [7.56, 4.3, 1.04], [4.66, 9.23, 4.28], [6.59, 7.73, 7.51], [2.43, 10.86, 9.74], [6.13, 1.36, 5.54]]}}, "density": {"method": "The volume that VASP's r²SCAN+rVV10 gave after the learned potential's quench.", "known_error": "It was 4% from the measured density (root mean square) in 45 oxide glasses and dense films.", "g_per_cm3": 7.42}, "thermal_conductivity": {"method": "Calculated by the harmonic theory of Allen and Feldman, in r²SCAN+rVV10 without spin, by our plane-wave PAW DFT code. That relaxed the cell's atoms again at its volume, to 0.003 eV/Å, and found its force constants by perturbation theory, at 500 eV and Γ. They were interpolated to 4×4×4 wavevectors, with the long-ranged forces of the Born charges. A mode's diffusivity sums its couplings to the others by the heat flux, and we gave that sum's delta function a Gaussian's standard deviation of 1.1 meV, which is four spacings of the lower half of the modes. The modes have Bose–Einstein statistics, and the structure is frozen at every temperature. Anharmonicity, the long free paths of sound waves, any electrons' heat and a film's interfaces are left out.", "known_error": "It usually reads low, and it failed its check on films. For about 55 bulk oxide glasses at room temperature, it gave a median 0.8 of the measured value, and 0.65 to 1.1 for eight in ten. About a quarter of those were measured as diffusivities, which we multiplied by our own heat capacities. For 19 oxide and nitride films the median was 0.8 too, but that range was 0.5 to 1.6, and it predicted the changes between one laboratory's films no better than assuming none. In–Zn and In–Ga–Zn oxides read 0.45 to 0.75, and no oxide of Hf or Zr could be checked. Other temperatures are nearly unchecked, and the cold values can be much lower still, as Si₃N₄'s was at 100 K.", "at_300_k_w_per_m_k": 0.878, "along_x_y_and_z_at_300_k_w_per_m_k": [0.902, 0.893, 0.838], "by_temperature_w_per_m_k": {"100 K": 0.421, "150 K": 0.592, "200 K": 0.72, "250 K": 0.812, "300 K": 0.878, "400 K": 0.959, "500 K": 1.0, "600 K": 1.03}}, "dielectric_response": {"method": "Perturbation theory in r²SCAN+rVV10 by our DFT code, on a shifted 2×2×2 mesh, with the ions' part from the harmonic modes at Γ. One soft mode can dominate that part in a cell.", "known_error": "These weren't themselves checked against measurements. In 356 oxide cells both constants were a median 2% above those of a method in VASP, whose static constant erred by about 25% against measured oxides. That one was 1.6 to 1.8 times too high for five of nine films with much La or Zr, and only 0.4 to 0.6 of the four highest measured constants, those of Nb₂O₅, SrTa₂O₆, LaLuO₃ and a bismuth borate.", "electronic_dielectric_constant": 5.69, "static_dielectric_constant": 25.2, "mean_born_charges_e": {"Hf": 4.97, "N": -3.38, "O": -2.68, "Zr": 5.05}}, "notes_on_the_results": {"remarks": ["1 of the 6 melts showed Bragg peaks at first, and ended amorphous only when cooled again, faster."]}, "run_times": ["r²SCAN+rVV10 relaxation, perturbation theory with a field and Allen–Feldman sums in our DFT code (104 atoms): 810 s on 16 vCPUs (AMD EPYC)."]}